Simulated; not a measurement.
{"material": "TaRu on GaN(000-1)", "family": "contacts to nitride semiconductors", "design": {"semiconductor": "GaN", "face": "(000-1)", "contact": "TaRu"}, "name": "TaRu on GaN(000-1)", "semiconductor": "GaN", "semiconductor_face": "(000-1)", "contact": "TaRu", "contact_structure": "relaxed from COD 1523017", "contact_space_group": "P4/mmm", "spin": "none, so any magnetic order is left out", "terminating_element": null, "segregated_element": null, "method": "Periodic cells of alternating semiconductor and contact, each with two interfaces and its own orientation of the contact, which takes the strain. The learned potential PET-MAD chose each cell's endings and arrangement. Our DFT code then relaxed all but the semiconductor's middle in r²SCAN (PAW, 480 eV). A barrier joins r²SCAN's Fermi level to the bulk's HSE06 band edges through the electrostatic potential in that middle, with spin–orbit coupling in the valence edge. It is the named face's, and the interface energy is the mean of that face's and the opposite one's. The interface energy is against the bulk semiconductor and the strained contact, whose strain energy is the learned potential's, at the chemical potentials given, which are in the middle of any range that is left free, and against the pure element for any added atoms. That with no reservoir has each cell at the potentials that favour it least, of those that the two crystals allow. A relaxation has settled once its forces are under 0.12 eV/Å and the next step promises under 0.03 eV, or once they are under 0.35 eV/Å and two steps have gained under 0.03 eV.", "check_against_measurements": {"summary": "This method failed its comparison with measurements on such contacts. Against published electron barriers of 13 contacts on GaN and AlN, it was 1.16 eV off (root mean square), though studies of n-type and p-type layers differ by more than that among themselves. Within one study, the difference between two contacts was 1.00 eV off, which is worse than the 0.42 eV of predicting none. AlGaN₂, BN, most compounds and interface energies are unchecked. That comparison came before the search was made to favour stoichiometric faces, and a rerun of most of its cases was still worse than predicting none. The calculated gaps of GaN and AlN are 3.15 and 5.61 eV, against a measured 3.43 (Liu et al., MRS Proceedings) and 6.02 (Physical Review B 82, 075208, 2010). So these values are this method's, and aren't known to be a real contact's.", "properties": {}}, "notes": ["on this polar face the barrier is rough, as the potential's slope in the semiconductor's middle is followed in a straight line to the face", "every interface is clean and at 0 K; the search lets the outer 3 to 4 Å of each crystal mix, which for a reactive metal can take up most or all of the contact, as that may be only 11 Å thick", "the search is short and can miss the lowest arrangement, and the barriers have no image lowering or band bending", "the k-mesh is shifted to leave out the zone's centre, so states at a band's very edge aren't sampled; a negative barrier means that the Fermi level lies in the band, and its size is rough", "VASP supplied the band edges' small steps from the k-mesh to the true extrema, and the spin–orbit shift", "in choosing the cells, any more or less N than a stoichiometric face has was priced at whichever end of the semiconductor's range of chemical potentials favours it least", "the search could add or remove outer atoms, so the element that meets the contact needn't be the one that usually ends this face"], "caution": "Some of these results are doubtful; see the notes after them.", "electron_barrier_eV": 0.4, "hole_barrier_eV": 2.75, "hse06_band_gap_eV": 3.15, "interface_energy_J_per_m2": 0.98, "interface_energy_with_no_reservoir_J_per_m2": 1.46, "values_are": "means over the cells", "cells_without_a_result": 0, "barrier_standard_error_eV": 0.19, "barrier_standard_error_is": "from the 0.27 eV by which such a contact's cells usually scatter", "chemical_potentials_against_the_elements_eV": {"Ga": -0.65, "N": -0.65, "Ta": -0.35, "Ru": -0.35}, "cells": [{"contact_face": "(110)", "contact_strains_percent": [1.4, -4.8], "area_angstrom2": 70.4, "formula": "Ga64N69Ru29Ta30", "electron_barrier_eV": 0.32, "hole_barrier_eV": 2.84, "interface_energy_J_per_m2": 1.02, "rough_electron_barrier_at_the_opposite_face_eV": 1.27, "k_mesh": [6, 2, 1], "largest_force_eV_per_angstrom": 0.15, "relaxation_settled": true, "thickest_mixed_layer_angstrom": 0.6, "contact_atoms": 59, "contact_atoms_over_3.6_angstrom_from_the_semiconductors": 33, "structure_from_the_learned_potential": {"lattice_angstrom": [[4.783, 2.761, 0.0], [-6.377, 11.045, 0.0], [-1.042, 2.52, 35.007]], "species": ["Ru", "Ru", "Ru", "Ru", "Ta", "Ta", "Ta", "Ru", "Ta", "Ta", "Ru", "Ru", "Ru", "Ru", "Ta", "Ta", "Ta", "Ta", "Ta", "N", "N", "N", "N", "Ga", "N", "N", "Ga", "Ga", "Ga", "Ga", "Ga", "Ga", "N", "N", "N", "N", "Ga", "N", "N", "Ga", "Ga", "Ga", "Ga", "Ga", "Ga", "Ga", "Ga", "N", "N", "N", "N", "N", "N", "N", "N", "Ga", "Ga", "Ga", "Ga", "Ga", "Ga", "Ga", "Ga", "N", "N", "N", "N", "N", "N", "N", "N", "Ga", "Ga", "Ga", "Ga", "Ga", "Ga", "Ga", "Ga", "N", "N", "N", "N", "N", "N", "N", "N", "Ga", "Ga", "Ga", "Ga", "Ga", "Ga", "Ga", "Ga", "N", "N", "N", "N", "N", "N", "N", "N", "Ga", "Ga", "Ga", "Ga", "Ga", "Ga", "Ga", "Ga", "N", "N", "N", "N", "N", "N", "N", "N", "Ga", "Ga", "Ga", "Ga", "Ga", "Ga", "Ga", "Ga", "N", "N", "N", "N", "N", "N", "N", "N", "Ga", "Ga", "Ga", "Ga", "Ga", "Ga", "Ga", "Ga", "N", "N", "N", "N", "N", "N", "N", "N", "Ta", "Ta", "Ta", "Ta", "Ta", "Ru", "Ru", "N", "Ru", "Ru", "Ru", "Ru", "Ru", "Ta", "Ru", "Ta", "Ta", "Ta", "Ru", "Ta", "Ru", "Ru", "Ru", "Ru", "Ru", "Ru", "Ta", "Ta", "Ta", "Ta", "Ta", "Ru", "Ru", "Ru", "Ru", "Ru", "Ta", "Ta", "Ta", "Ta", "Ta"], "cartesian_positions_angstrom": [[1.22, 1.223, -13.374], [-3.538, 7.176, -13.282], [3.17, 4.977, -13.284], [-1.56, 11.092, -13.224], [-1.095, 8.601, -13.136], [3.837, 2.432, -13.263], [0.628, 3.842, -13.19], [-0.684, 6.111, -13.188], [-4.131, 9.917, -13.2], [1.946, 7.157, -13.022], [2.403, 2.963, -11.354], [-2.681, 9.129, -11.144], [-1.008, 13.155, -11.153], [0.205, 8.063, -10.98], [-2.234, 6.532, -11.041], [-0.342, 2.151, -10.861], [-0.209, 10.746, -10.488], [-3.241, 11.645, -10.95], [0.876, 5.233, -10.572], [1.32, 1.152, -10.107], [-0.7, 6.452, -9.86], [2.703, 4.411, -9.914], [-0.149, 3.765, -9.794], [-3.03, 9.241, -8.566], [-0.055, 10.968, -8.465], [-3.23, 11.011, -7.63], [-1.744, 12.078, -8.476], [0.073, 8.958, -8.428], [1.521, 0.947, -8.155], [3.093, 3.762, -8.082], [-1.481, 6.425, -8.04], [-0.026, 3.697, -7.899], [-1.582, 8.301, -7.555], [-3.131, 5.514, -7.512], [4.713, 2.761, -7.555], [1.586, 2.746, -7.43], [1.628, 6.409, -8.106], [0.054, 5.53, -7.313], [3.177, 5.541, -7.334], [-4.788, 8.285, -5.286], [-3.208, 11.037, -5.65], [-3.165, 5.526, -5.538], [-1.598, 8.292, -5.606], [-1.601, 2.761, -5.423], [0.018, 5.535, -5.41], [-0.014, 0.002, -5.574], [1.603, 2.745, -5.48], [-1.616, 11.949, -4.95], [-4.779, 11.927, -4.912], [-0.007, 9.202, -4.931], [-3.188, 9.212, -4.942], [1.602, 6.48, -4.841], [-1.604, 6.48, -4.884], [3.2, 3.66, -4.867], [0.014, 3.675, -4.848], [-1.594, 11.965, -2.917], [-4.783, 11.965, -2.917], [0.0, 9.204, -2.917], [-3.188, 9.204, -2.917], [1.594, 6.443, -2.917], [-1.594, 6.443, -2.917], [3.188, 3.682, -2.917], [0.0, 3.682, -2.917], [-4.783, 8.284, -2.277], [-3.188, 11.045, -2.277], [-3.188, 5.522, -2.277], [-1.594, 8.284, -2.277], [-1.594, 2.761, -2.277], [0.0, 5.522, -2.277], [0.0, 0.0, -2.277], [1.594, 2.761, -2.277], [-4.783, 8.284, -0.32], [-3.188, 11.045, -0.32], [-3.188, 5.522, -0.32], [-1.594, 8.284, -0.32], [-1.594, 2.761, -0.32], [0.0, 5.522, -0.32], [0.0, 0.0, -0.32], [1.594, 2.761, -0.32], [-1.594, 11.965, 0.32], [-4.783, 11.965, 0.32], [0.0, 9.204, 0.32], [-3.188, 9.204, 0.32], [1.594, 6.443, 0.32], [-1.594, 6.443, 0.32], [3.188, 3.682, 0.32], [0.0, 3.682, 0.32], [-1.594, 11.965, 2.277], [-4.783, 11.965, 2.277], [0.0, 9.204, 2.277], [-3.188, 9.204, 2.277], [1.594, 6.443, 2.277], [-1.594, 6.443, 2.277], [3.188, 3.682, 2.277], [0.0, 3.682, 2.277], [-4.783, 8.284, 2.917], [-3.188, 11.045, 2.917], [-3.188, 5.522, 2.917], [-1.594, 8.284, 2.917], [-1.594, 2.761, 2.917], [0.0, 5.522, 2.917], [0.0, 0.0, 2.917], [1.594, 2.761, 2.917], [-4.788, 8.285, 4.872], [-3.192, 11.044, 4.861], [-3.184, 5.531, 4.858], [-1.595, 8.288, 4.858], [-1.589, 2.765, 4.847], [0.003, 5.535, 4.861], [-0.001, -0.001, 4.858], [1.601, 2.759, 4.859], [-1.608, 11.968, 5.524], [-4.788, 11.961, 5.519], [0.0, 9.197, 5.522], [-3.187, 9.203, 5.519], [1.608, 6.451, 5.508], [-1.597, 6.452, 5.524], [3.193, 3.691, 5.511], [0.002, 3.686, 5.489], [0.014, 3.69, 7.407], [1.638, 6.462, 7.436], [3.207, 3.702, 7.443], [-4.802, 11.944, 7.457], [-3.189, 9.202, 7.457], [-0.004, 9.185, 7.46], [-1.603, 6.469, 7.464], [-1.64, 11.969, 7.467], [0.026, 5.54, 8.032], [1.606, 2.769, 8.048], [-0.024, 11.04, 8.054], [-1.555, 2.781, 8.138], [-3.227, 11.023, 8.146], [-3.181, 5.518, 8.145], [4.756, 2.761, 8.151], [-1.599, 8.297, 8.17], [0.073, 5.566, 9.918], [1.627, 2.78, 9.945], [-0.068, 11.044, 9.948], [-1.442, 2.838, 10.084], [-3.3, 10.983, 10.1], [-3.143, 5.486, 10.096], [4.716, 2.769, 10.112], [-1.584, 8.304, 10.138], [-1.501, 6.418, 10.661], [-1.67, 11.911, 10.642], [1.518, 0.998, 10.679], [0.144, 3.787, 10.713], [1.652, 6.396, 10.757], [0.05, 9.243, 10.756], [-3.291, 9.098, 10.771], [3.128, 3.735, 10.777], [1.679, 4.728, 12.286], [-3.784, 7.317, 12.508], [-1.126, 6.077, 12.669], [-1.707, 11.523, 12.655], [1.476, 1.44, 12.718], [-3.729, 9.907, 12.893], [1.586, 7.318, 12.969], [-5.676, 10.61, 12.979], [-0.354, 3.369, 12.993], [3.526, 3.157, 13.024], [-1.168, 8.718, 13.072], [0.456, 5.477, 14.961], [-2.332, 6.624, 15.03], [-1.783, 3.806, 15.028], [-3.309, 11.896, 15.013], [-5.719, 10.493, 15.011], [1.954, 3.402, 14.985], [0.159, 8.031, 15.019], [-0.407, 10.657, 15.146], [-2.782, 9.226, 15.034], [-0.199, 1.772, 15.254], [0.006, 3.708, 17.318], [3.903, 2.606, 17.307], [-1.361, 8.619, 17.323], [-3.081, 4.733, 17.308], [-4.324, 9.838, 17.33], [2.504, 4.854, 17.322], [1.415, 1.526, 17.307], [-3.756, 7.238, 17.359], [-0.677, 6.096, 17.276], [-1.997, 11.182, 17.299], [-0.194, 1.722, 19.492], [-3.587, 11.728, 19.581], [-2.013, 6.647, 19.526], [0.818, 5.687, 19.508], [-0.801, 10.573, 19.581], [2.035, 3.334, 19.545], [-5.967, 10.356, 19.546], [0.292, 8.24, 19.619], [-1.414, 4.043, 19.491], [-3.041, 9.001, 19.607]]}, "structure_relaxed_in_r2scan": {"lattice_angstrom": [[4.783, 2.761, 0.0], [-6.377, 11.045, 0.0], [-1.004, 2.443, 34.962]], "species": ["Ru", "Ru", "Ru", "Ru", "Ta", "Ta", "Ta", "Ru", "Ta", "Ta", "Ru", "Ru", "Ru", "Ru", "Ta", "Ta", "Ta", "Ta", "Ta", "N", "N", "N", "N", "Ga", "N", "N", "Ga", "Ga", "Ga", "Ga", "Ga", "Ga", "N", "N", "N", "N", "Ga", "N", "N", "Ga", "Ga", "Ga", "Ga", "Ga", "Ga", "Ga", "Ga", "N", "N", "N", "N", "N", "N", "N", "N", "Ga", "Ga", "Ga", "Ga", "Ga", "Ga", "Ga", "Ga", "N", "N", "N", "N", "N", "N", "N", "N", "Ga", "Ga", "Ga", "Ga", "Ga", "Ga", "Ga", "Ga", "N", "N", "N", "N", "N", "N", "N", "N", "Ga", "Ga", "Ga", "Ga", "Ga", "Ga", "Ga", "Ga", "N", "N", "N", "N", "N", "N", "N", "N", "Ga", "Ga", "Ga", "Ga", "Ga", "Ga", "Ga", "Ga", "N", "N", "N", "N", "N", "N", "N", "N", "Ga", "Ga", "Ga", "Ga", "Ga", "Ga", "Ga", "Ga", "N", "N", "N", "N", "N", "N", "N", "N", "Ga", "Ga", "Ga", "Ga", "Ga", "Ga", "Ga", "Ga", "N", "N", "N", "N", "N", "N", "N", "N", "Ta", "Ta", "Ta", "Ta", "Ta", "Ru", "Ru", "N", "Ru", "Ru", "Ru", "Ru", "Ru", "Ta", "Ru", "Ta", "Ta", "Ta", "Ru", "Ta", "Ru", "Ru", "Ru", "Ru", "Ru", "Ru", "Ta", "Ta", "Ta", "Ta", "Ta", "Ru", "Ru", "Ru", "Ru", "Ru", "Ta", "Ta", "Ta", "Ta", "Ta"], "cartesian_positions_angstrom": [[1.376, 1.112, -13.25], [-3.744, 7.108, -13.189], [3.076, 4.956, -13.157], [-1.822, 11.024, -13.168], [-1.247, 8.482, -13.112], [3.853, 2.51, -13.257], [0.524, 3.703, -13.091], [-0.827, 6.005, -13.189], [-4.249, 9.749, -13.176], [1.761, 7.075, -13.057], [2.389, 2.957, -11.32], [-2.868, 9.036, -11.08], [-1.067, 12.987, -11.06], [0.071, 7.98, -10.987], [-2.321, 6.377, -11.012], [-0.297, 2.048, -10.768], [-0.383, 10.527, -10.792], [-3.371, 11.605, -10.87], [0.895, 5.2, -10.541], [1.238, 0.94, -9.959], [-0.756, 6.374, -9.87], [2.737, 4.359, -9.881], [-0.086, 3.697, -9.765], [-3.129, 9.181, -8.405], [0.007, 11.046, -7.656], [-3.201, 11.03, -7.585], [-1.617, 12.007, -8.324], [0.04, 9.136, -8.296], [1.524, 0.92, -8.026], [3.106, 3.75, -8.027], [-1.476, 6.445, -8.015], [-0.031, 3.703, -7.868], [-1.567, 8.3, -7.512], [-3.137, 5.532, -7.514], [4.701, 2.753, -7.48], [1.582, 2.749, -7.393], [1.624, 6.425, -8.128], [0.054, 5.535, -7.3], [3.17, 5.542, -7.319], [-4.785, 8.278, -5.622], [-3.178, 11.019, -5.592], [-3.184, 5.542, -5.537], [-1.594, 8.311, -5.557], [-1.608, 2.768, -5.421], [0.012, 5.546, -5.408], [-0.021, -0.028, -5.522], [1.6, 2.74, -5.457], [-1.598, 11.942, -4.902], [-4.78, 11.93, -4.884], [0.004, 9.217, -4.897], [-3.203, 9.198, -4.907], [1.602, 6.482, -4.825], [-1.604, 6.472, -4.858], [3.19, 3.671, -4.84], [0.011, 3.68, -4.828], [-1.594, 11.965, -2.917], [-4.783, 11.965, -2.917], [0.0, 9.204, -2.917], [-3.188, 9.204, -2.917], [1.594, 6.443, -2.917], [-1.594, 6.443, -2.917], [3.188, 3.682, -2.917], [0.0, 3.682, -2.917], [-4.783, 8.284, -2.277], [-3.188, 11.045, -2.277], [-3.188, 5.522, -2.277], [-1.594, 8.284, -2.277], [-1.594, 2.761, -2.277], [0.0, 5.522, -2.277], [0.0, 0.0, -2.277], [1.594, 2.761, -2.277], [-4.783, 8.284, -0.32], [-3.188, 11.045, -0.32], [-3.188, 5.522, -0.32], [-1.594, 8.284, -0.32], [-1.594, 2.761, -0.32], [0.0, 5.522, -0.32], [0.0, 0.0, -0.32], [1.594, 2.761, -0.32], [-1.594, 11.965, 0.32], [-4.783, 11.965, 0.32], [0.0, 9.204, 0.32], [-3.188, 9.204, 0.32], [1.594, 6.443, 0.32], [-1.594, 6.443, 0.32], [3.188, 3.682, 0.32], [0.0, 3.682, 0.32], [-1.594, 11.965, 2.277], [-4.783, 11.965, 2.277], [0.0, 9.204, 2.277], [-3.188, 9.204, 2.277], [1.594, 6.443, 2.277], [-1.594, 6.443, 2.277], [3.188, 3.682, 2.277], [0.0, 3.682, 2.277], [-4.783, 8.284, 2.917], [-3.188, 11.045, 2.917], [-3.188, 5.522, 2.917], [-1.594, 8.284, 2.917], [-1.594, 2.761, 2.917], [0.0, 5.522, 2.917], [0.0, 0.0, 2.917], [1.594, 2.761, 2.917], [-4.785, 8.278, 4.875], [-3.192, 11.039, 4.866], [-3.187, 5.528, 4.867], [-1.592, 8.284, 4.868], [-1.593, 2.762, 4.855], [0.0, 5.533, 4.869], [-0.006, -0.005, 4.859], [1.596, 2.76, 4.862], [-1.601, 11.964, 5.508], [-4.792, 11.961, 5.496], [0.003, 9.196, 5.529], [-3.185, 9.198, 5.513], [1.605, 6.449, 5.508], [-1.597, 6.447, 5.526], [3.19, 3.688, 5.506], [-0.0, 3.686, 5.488], [0.004, 3.684, 7.42], [1.631, 6.461, 7.452], [3.198, 3.692, 7.452], [-4.81, 11.947, 7.439], [-3.187, 9.192, 7.464], [0.004, 9.186, 7.489], [-1.599, 6.46, 7.482], [-1.622, 11.962, 7.46], [0.027, 5.53, 8.039], [1.593, 2.76, 8.035], [-0.018, 11.04, 8.068], [-1.569, 2.773, 8.124], [-3.226, 11.036, 8.077], [-3.172, 5.514, 8.158], [4.761, 2.754, 8.124], [-1.593, 8.288, 8.163], [0.074, 5.545, 9.944], [1.598, 2.756, 9.955], [-0.026, 11.063, 10.004], [-1.475, 2.807, 10.097], [-3.296, 11.001, 10.028], [-3.136, 5.475, 10.146], [4.702, 2.747, 10.102], [-1.59, 8.311, 10.151], [-1.478, 6.413, 10.696], [-1.684, 11.897, 10.627], [1.516, 0.968, 10.676], [0.111, 3.752, 10.719], [1.639, 6.374, 10.784], [0.068, 9.252, 10.741], [-3.248, 9.186, 10.7], [3.109, 3.709, 10.718], [1.617, 4.642, 12.339], [-4.058, 6.988, 12.681], [-1.183, 5.914, 12.692], [-1.863, 11.421, 12.646], [1.47, 1.268, 12.748], [-3.864, 9.714, 12.877], [1.477, 7.25, 12.999], [-5.77, 10.469, 12.927], [-0.344, 3.279, 13.051], [3.552, 3.24, 12.957], [-1.492, 8.489, 13.158], [0.467, 5.306, 15.017], [-2.496, 6.417, 15.102], [-1.865, 3.725, 15.058], [-3.398, 11.634, 15.054], [-5.912, 10.287, 14.975], [2.059, 3.264, 15.031], [-0.068, 7.773, 15.087], [-0.579, 10.405, 15.147], [-3.03, 9.033, 15.091], [-0.217, 1.66, 15.256], [0.291, 3.509, 17.339], [3.712, 2.439, 17.309], [-1.568, 8.421, 17.34], [-3.405, 4.533, 17.308], [-4.558, 9.602, 17.349], [2.634, 4.924, 17.349], [1.268, 1.182, 17.283], [-3.919, 7.005, 17.344], [-0.916, 5.729, 17.329], [-2.14, 10.988, 17.305], [-0.239, 1.577, 19.504], [-3.683, 11.53, 19.557], [-2.378, 6.502, 19.566], [0.745, 5.461, 19.551], [-0.692, 10.375, 19.558], [1.995, 3.212, 19.479], [-6.11, 10.174, 19.552], [0.037, 7.857, 19.602], [-1.552, 3.935, 19.467], [-3.097, 8.957, 19.598]]}}, {"contact_face": "(110)", "contact_strains_percent": [4.9, 0.7], "area_angstrom2": 61.6, "formula": "Ga56N62Ru27Ta28", "electron_barrier_eV": 0.49, "hole_barrier_eV": 2.66, "interface_energy_J_per_m2": 0.93, "rough_electron_barrier_at_the_opposite_face_eV": 0.71, "k_mesh": [6, 2, 1], "largest_force_eV_per_angstrom": 0.089, "relaxation_settled": true, "thickest_mixed_layer_angstrom": 2.3, "contact_atoms": 55, "contact_atoms_over_3.6_angstrom_from_the_semiconductors": 29, "structure_from_the_learned_potential": {"lattice_angstrom": [[4.783, 2.761, 0.0], [-7.971, 8.284, 0.0], [-1.081, 0.481, 36.405]], "species": ["Ru", "Ru", "Ru", "Ta", "Ta", "Ru", "Ta", "Ta", "Ru", "Ru", "Ta", "Ru", "N", "N", "Ta", "Ta", "Ta", "N", "N", "N", "N", "Ga", "Ga", "Ga", "Ga", "Ga", "N", "N", "N", "N", "Ga", "N", "Ga", "N", "Ga", "Ga", "Ga", "Ga", "Ga", "Ga", "Ga", "N", "N", "N", "N", "N", "N", "N", "Ga", "Ga", "Ga", "Ga", "Ga", "Ga", "Ga", "N", "N", "N", "N", "N", "N", "N", "Ga", "Ga", "Ga", "Ga", "Ga", "Ga", "Ga", "N", "N", "N", "N", "N", "N", "N", "Ga", "Ga", "Ga", "Ga", "Ga", "Ga", "Ga", "N", "N", "N", "N", "N", "N", "N", "Ga", "Ga", "Ga", "Ga", "Ga", "Ga", "Ga", "N", "N", "N", "N", "N", "N", "N", "Ga", "Ga", "Ga", "Ga", "Ga", "Ga", "Ga", "N", "N", "N", "N", "N", "N", "N", "Ga", "Ga", "Ga", "Ga", "Ga", "Ga", "Ga", "N", "N", "N", "N", "N", "N", "N", "Ta", "Ta", "Ta", "Ta", "Ru", "Ru", "Ru", "Ru", "Ru", "Ru", "Ru", "Ta", "N", "Ta", "Ta", "Ta", "Ru", "Ta", "Ta", "Ta", "Ta", "Ru", "Ru", "Ru", "Ru", "Ta", "Ta", "Ta", "Ta", "Ru", "Ru", "Ru", "Ru", "Ta", "Ta", "Ta", "Ta", "Ru", "Ru", "Ru", "Ru"], "cartesian_positions_angstrom": [[-5.163, 6.272, -13.233], [-3.364, 10.266, -13.254], [0.7, 3.645, -13.213], [-1.409, 1.693, -13.064], [-5.984, 9.334, -13.071], [-2.251, 4.917, -13.068], [-2.798, 7.634, -13.089], [0.193, 6.326, -13.03], [-4.183, 8.23, -11.162], [-1.256, 7.06, -11.043], [-0.644, 3.855, -11.1], [1.544, 5.64, -11.0], [-1.324, 1.955, -11.003], [-6.123, 9.175, -10.938], [-6.809, 7.288, -11.023], [2.668, 2.826, -10.631], [-3.387, 5.528, -10.49], [-5.191, 6.421, -10.136], [0.929, 3.747, -9.917], [-3.643, 9.93, -9.888], [-3.224, 5.514, -8.283], [-3.147, 3.54, -8.451], [-1.482, 6.468, -8.501], [-4.91, 6.46, -8.178], [-3.243, 9.256, -8.11], [0.105, 3.688, -8.094], [-1.552, 2.772, -7.568], [-1.666, 8.248, -7.547], [0.016, 5.55, -7.56], [-4.785, 8.259, -7.477], [3.224, 3.654, -8.146], [1.629, 2.757, -7.346], [-6.389, 9.218, -7.74], [-3.182, 11.052, -7.358], [-4.764, 8.271, -5.48], [-3.184, 5.507, -5.347], [-1.622, 8.263, -5.589], [-1.577, 2.773, -5.578], [-0.002, 5.532, -5.61], [-0.015, -0.002, -5.42], [1.597, 2.79, -5.41], [-6.357, 9.196, -4.873], [-4.794, 6.411, -4.938], [-3.178, 9.183, -4.881], [-3.192, 3.672, -4.939], [-1.597, 6.438, -4.932], [3.194, 3.72, -4.864], [-0.017, 3.715, -4.896], [-6.377, 9.204, -2.917], [-4.783, 6.443, -2.917], [-3.188, 9.204, -2.917], [-3.188, 3.682, -2.917], [-1.594, 6.443, -2.917], [3.188, 3.682, -2.917], [0.0, 3.682, -2.917], [-4.783, 8.284, -2.277], [-3.188, 5.522, -2.277], [-1.594, 8.284, -2.277], [-1.594, 2.761, -2.277], [0.0, 5.522, -2.277], [0.0, 0.0, -2.277], [1.594, 2.761, -2.277], [-4.783, 8.284, -0.32], [-3.188, 5.522, -0.32], [-1.594, 8.284, -0.32], [-1.594, 2.761, -0.32], [0.0, 5.522, -0.32], [0.0, 0.0, -0.32], [1.594, 2.761, -0.32], [-6.377, 9.204, 0.32], [-4.783, 6.443, 0.32], [-3.188, 9.204, 0.32], [-3.188, 3.682, 0.32], [-1.594, 6.443, 0.32], [3.188, 3.682, 0.32], [0.0, 3.682, 0.32], [-6.377, 9.204, 2.277], [-4.783, 6.443, 2.277], [-3.188, 9.204, 2.277], [-3.188, 3.682, 2.277], [-1.594, 6.443, 2.277], [3.188, 3.682, 2.277], [0.0, 3.682, 2.277], [-4.783, 8.284, 2.917], [-3.188, 5.522, 2.917], [-1.594, 8.284, 2.917], [-1.594, 2.761, 2.917], [0.0, 5.522, 2.917], [0.0, 0.0, 2.917], [1.594, 2.761, 2.917], [-4.777, 8.284, 4.862], [-3.185, 5.526, 4.869], [-1.594, 8.286, 4.862], [-1.594, 2.77, 4.854], [0.002, 5.53, 4.857], [-0.0, -0.005, 4.854], [1.589, 2.767, 4.857], [-6.38, 9.206, 5.494], [-4.785, 6.44, 5.517], [-3.184, 9.205, 5.528], [-3.187, 3.678, 5.526], [-1.585, 6.445, 5.527], [3.187, 3.69, 5.496], [-0.006, 3.692, 5.522], [3.195, 3.703, 7.416], [-6.385, 9.191, 7.416], [-0.012, 3.71, 7.455], [-4.797, 6.437, 7.454], [-3.18, 3.677, 7.46], [-1.573, 6.451, 7.466], [-3.19, 9.202, 7.474], [1.593, 2.772, 8.045], [-3.177, 5.524, 8.075], [-4.799, 8.281, 8.08], [-0.024, 0.027, 8.1], [-1.58, 2.762, 8.141], [-1.599, 8.269, 8.159], [0.02, 5.53, 8.187], [1.59, 2.688, 9.922], [-3.175, 5.544, 9.979], [-4.819, 8.298, 10.016], [-0.048, 0.079, 10.035], [-1.587, 2.724, 10.074], [-1.612, 8.271, 10.122], [0.104, 5.548, 10.143], [-3.242, 9.265, 10.59], [-4.746, 6.444, 10.619], [1.578, 0.923, 10.656], [-3.073, 3.774, 10.77], [-1.596, 6.362, 10.804], [0.038, 3.636, 10.843], [3.064, 3.674, 10.837], [-1.611, 4.728, 12.422], [-3.19, 9.625, 12.605], [-4.805, 6.342, 12.662], [1.502, 3.455, 12.583], [-5.986, 8.701, 12.745], [-0.902, 1.973, 12.81], [-1.981, 7.354, 12.875], [0.918, 6.07, 12.882], [3.456, 2.364, 14.708], [-0.306, 4.128, 14.739], [-2.969, 5.329, 14.795], [0.744, 1.304, 14.684], [1.588, 3.279, 14.714], [-2.413, 2.513, 14.767], [-0.603, 6.834, 14.839], [-3.991, 7.978, 14.872], [-6.493, 6.791, 14.888], [-3.198, 10.188, 16.892], [-4.725, 6.112, 16.864], [1.611, 3.295, 16.903], [-1.626, 4.603, 16.939], [-5.762, 8.934, 16.934], [-2.214, 7.338, 16.953], [-0.791, 1.917, 16.961], [0.835, 5.971, 16.973], [-3.976, 8.065, 18.848], [-0.769, 6.79, 19.002], [0.91, 1.416, 19.132], [-2.512, 2.38, 19.157], [-6.435, 6.802, 18.986], [-3.125, 5.276, 19.012], [3.429, 2.547, 19.024], [-0.256, 4.046, 19.083], [-4.781, 6.082, 21.07], [-1.8, 4.547, 21.184], [-2.983, 10.275, 21.126], [1.594, 3.268, 21.165], [-2.391, 7.401, 21.092], [0.542, 6.139, 21.169], [-5.29, 8.75, 21.063], [-0.774, 1.883, 21.162]]}, "structure_relaxed_in_r2scan": {"lattice_angstrom": [[4.783, 2.761, 0.0], [-7.971, 8.284, 0.0], [-1.358, 0.439, 36.439]], "species": ["Ru", "Ru", "Ru", "Ta", "Ta", "Ru", "Ta", "Ta", "Ru", "Ru", "Ta", "Ru", "N", "N", "Ta", "Ta", "Ta", "N", "N", "N", "N", "Ga", "Ga", "Ga", "Ga", "Ga", "N", "N", "N", "N", "Ga", "N", "Ga", "N", "Ga", "Ga", "Ga", "Ga", "Ga", "Ga", "Ga", "N", "N", "N", "N", "N", "N", "N", "Ga", "Ga", "Ga", "Ga", "Ga", "Ga", "Ga", "N", "N", "N", "N", "N", "N", "N", "Ga", "Ga", "Ga", "Ga", "Ga", "Ga", "Ga", "N", "N", "N", "N", "N", "N", "N", "Ga", "Ga", "Ga", "Ga", "Ga", "Ga", "Ga", "N", "N", "N", "N", "N", "N", "N", "Ga", "Ga", "Ga", "Ga", "Ga", "Ga", "Ga", "N", "N", "N", "N", "N", "N", "N", "Ga", "Ga", "Ga", "Ga", "Ga", "Ga", "Ga", "N", "N", "N", "N", "N", "N", "N", "Ga", "Ga", "Ga", "Ga", "Ga", "Ga", "Ga", "N", "N", "N", "N", "N", "N", "N", "Ta", "Ta", "Ta", "Ta", "Ru", "Ru", "Ru", "Ru", "Ru", "Ru", "Ru", "Ta", "N", "Ta", "Ta", "Ta", "Ru", "Ta", "Ta", "Ta", "Ta", "Ru", "Ru", "Ru", "Ru", "Ta", "Ta", "Ta", "Ta", "Ru", "Ru", "Ru", "Ru", "Ta", "Ta", "Ta", "Ta", "Ru", "Ru", "Ru", "Ru"], "cartesian_positions_angstrom": [[-5.019, 6.162, -13.144], [-3.195, 10.238, -13.217], [0.867, 3.534, -13.249], [-1.312, 1.692, -13.151], [-5.897, 9.39, -12.986], [-2.138, 4.845, -13.084], [-2.667, 7.623, -13.084], [0.28, 6.18, -13.027], [-4.044, 8.227, -11.152], [-1.233, 7.034, -10.991], [-0.555, 3.748, -11.144], [1.578, 5.634, -10.952], [-1.302, 1.882, -11.023], [-5.973, 9.126, -10.897], [-6.653, 7.213, -10.955], [2.766, 2.822, -10.604], [-3.435, 5.519, -10.84], [-5.116, 6.226, -9.972], [0.945, 3.69, -9.912], [-3.535, 9.892, -9.879], [-3.195, 5.503, -7.546], [-3.172, 3.668, -8.355], [-1.619, 6.432, -8.369], [-4.845, 6.384, -8.049], [-3.222, 9.263, -8.064], [0.101, 3.704, -8.085], [-1.552, 2.783, -7.543], [-1.676, 8.258, -7.476], [0.004, 5.553, -7.543], [-4.784, 8.26, -7.465], [3.218, 3.677, -8.133], [1.627, 2.766, -7.333], [-6.375, 9.224, -7.764], [-3.175, 11.072, -7.346], [-4.766, 8.252, -5.47], [-3.171, 5.498, -5.58], [-1.612, 8.25, -5.532], [-1.592, 2.787, -5.566], [-0.001, 5.551, -5.582], [-0.015, 0.005, -5.423], [1.593, 2.79, -5.414], [-6.359, 9.199, -4.85], [-4.783, 6.413, -4.892], [-3.19, 9.195, -4.858], [-3.187, 3.678, -4.892], [-1.602, 6.428, -4.882], [3.191, 3.716, -4.847], [-0.013, 3.71, -4.872], [-6.377, 9.204, -2.917], [-4.783, 6.443, -2.917], [-3.188, 9.204, -2.917], [-3.188, 3.682, -2.917], [-1.594, 6.443, -2.917], [3.188, 3.682, -2.917], [0.0, 3.682, -2.917], [-4.783, 8.284, -2.277], [-3.188, 5.522, -2.277], [-1.594, 8.284, -2.277], [-1.594, 2.761, -2.277], [0.0, 5.522, -2.277], [0.0, 0.0, -2.277], [1.594, 2.761, -2.277], [-4.783, 8.284, -0.32], [-3.188, 5.522, -0.32], [-1.594, 8.284, -0.32], [-1.594, 2.761, -0.32], [0.0, 5.522, -0.32], [0.0, 0.0, -0.32], [1.594, 2.761, -0.32], [-6.377, 9.204, 0.32], [-4.783, 6.443, 0.32], [-3.188, 9.204, 0.32], [-3.188, 3.682, 0.32], [-1.594, 6.443, 0.32], [3.188, 3.682, 0.32], [0.0, 3.682, 0.32], [-6.377, 9.204, 2.277], [-4.783, 6.443, 2.277], [-3.188, 9.204, 2.277], [-3.188, 3.682, 2.277], [-1.594, 6.443, 2.277], [3.188, 3.682, 2.277], [0.0, 3.682, 2.277], [-4.783, 8.284, 2.917], [-3.188, 5.522, 2.917], [-1.594, 8.284, 2.917], [-1.594, 2.761, 2.917], [0.0, 5.522, 2.917], [0.0, 0.0, 2.917], [1.594, 2.761, 2.917], [-4.778, 8.279, 4.87], [-3.188, 5.522, 4.877], [-1.597, 8.282, 4.871], [-1.591, 2.768, 4.862], [0.0, 5.525, 4.867], [0.001, -0.008, 4.863], [1.59, 2.764, 4.868], [-6.377, 9.201, 5.488], [-4.788, 6.437, 5.51], [-3.187, 9.203, 5.523], [-3.186, 3.676, 5.51], [-1.589, 6.443, 5.518], [3.192, 3.688, 5.483], [-0.003, 3.69, 5.518], [3.201, 3.702, 7.419], [-6.377, 9.186, 7.429], [-0.004, 3.705, 7.475], [-4.803, 6.427, 7.465], [-3.181, 3.669, 7.46], [-1.578, 6.446, 7.477], [-3.193, 9.199, 7.489], [1.61, 2.761, 8.019], [-3.186, 5.514, 8.057], [-4.795, 8.267, 8.08], [-0.016, 0.022, 8.086], [-1.584, 2.762, 8.122], [-1.607, 8.268, 8.149], [0.019, 5.537, 8.159], [1.642, 2.708, 9.92], [-3.187, 5.514, 9.979], [-4.829, 8.274, 10.04], [-0.043, 0.096, 10.045], [-1.562, 2.718, 10.092], [-1.642, 8.237, 10.143], [0.091, 5.541, 10.153], [-3.264, 9.271, 10.598], [-4.762, 6.404, 10.64], [1.59, 0.931, 10.659], [-3.075, 3.755, 10.804], [-1.627, 6.332, 10.769], [0.089, 3.654, 10.692], [3.093, 3.684, 10.822], [-1.671, 4.543, 12.463], [-3.142, 9.675, 12.602], [-4.906, 6.163, 12.671], [1.299, 3.382, 12.605], [-6.04, 8.551, 12.767], [-1.078, 1.967, 12.943], [-2.122, 7.285, 12.842], [0.762, 5.88, 12.941], [3.398, 2.258, 14.76], [-0.453, 3.974, 14.883], [-3.151, 5.155, 14.797], [0.692, 1.237, 14.708], [1.496, 3.16, 14.777], [-2.593, 2.36, 14.926], [-0.864, 6.608, 14.824], [-4.097, 7.93, 14.725], [-6.525, 6.662, 14.922], [-3.21, 10.115, 16.903], [-4.906, 5.944, 16.834], [1.551, 3.257, 17.003], [-1.878, 4.408, 17.003], [-5.575, 8.691, 16.967], [-2.564, 7.319, 16.959], [-0.71, 1.676, 16.981], [0.418, 5.977, 17.011], [-4.098, 8.032, 19.057], [-1.052, 6.602, 19.065], [0.856, 1.328, 19.066], [-2.589, 2.308, 19.068], [-6.439, 6.602, 19.062], [-3.472, 5.269, 19.069], [3.41, 2.405, 19.062], [-0.374, 3.944, 19.088], [-4.953, 5.936, 21.209], [-1.968, 4.335, 21.161], [-3.129, 10.182, 21.202], [1.558, 3.286, 21.12], [-2.59, 7.314, 21.181], [0.319, 6.028, 21.196], [-5.579, 8.712, 21.174], [-0.71, 1.703, 21.177]]}}], "notes_on_the_results": {"notes": ["in cell 2 the two interfaces together hold much more N than the semiconductor's formula gives, as the search could add and remove atoms; a real contact with less N to draw on could have another barrier", "in 1 of its 2 cells the two crystals have mixed, so the interface isn't abrupt: the barrier there is that of the mixed layer found, and not of the contact's own crystal and face, and the interface energy includes the heat of that reaction, as far as this thin cell and short search let it go", "the search could add or remove atoms at the chemical potentials given, as if from a reservoir, and the interface energy includes what that gained; had the two crystals been their only source, with pure elements left over, the same cells would give 1.46 J/m², or less if those elements reacted in turn", "the learned potential has this contact's own cell up to 4% from r²SCAN's, so its choice of cells, and the strain energy that the interface energy rests on, are less sure"]}, "run_times": ["structure search with the learned potential PET-MAD, 2 runs (173 to 192 atoms): 584 to 661 s each on 16 vCPUs (Intel Xeon).", "r²SCAN relaxation in our DFT code, 2 runs (173 to 192 atoms): 1,007 to 1,579 s each on 16 vCPUs (AMD EPYC).", "r²SCAN single point in our DFT code (192 atoms): 1,315 s on 16 vCPUs (AMD EPYC).", "r²SCAN single point in our DFT code (173 atoms): 252 s on 16 vCPUs (AMD EPYC)."]}